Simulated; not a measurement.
{"property": "capture of carriers at a defect's level", "host": "zinc-blende GaAs", "formula": "GaAs", "space_group": "F-43m", "defect": "Se on a site of As next to a vacancy of As", "symbol": "Se_As–v_As", "level": "(+2/+1)", "series": ["Capture at the levels of Se_As–v_As in zinc-blende GaAs", "Capture at the (+2/+1) level of Se_As in zinc-blende GaAs, alone and with a neighbouring defect", "Capture at the (+2/+1) level of v_As in zinc-blende GaAs, alone and with a neighbouring defect"], "method": "Every value is calculated by DFT, and not measured, in our plane-wave PAW DFT code. Each is under its method's name: the screened hybrid HSE06; DD-r²SCAN, which is r²SCAN with a share of 1/ε∞ = 0.086 of unscreened exact exchange; the middle-range hybrid HISS; or plain r²SCAN, whose gap is too narrow. The cell has 216 sites, on r²SCAN's lattice, with one mean-value k-point and smooth cutoffs centred on 300 eV (HSE06 and HISS) and 450 eV (DD-r²SCAN and r²SCAN). The defect's runs and the band edges take large frozen cores for As. Each charge's start came from a search of many sites, shapes and spins in r²SCAN and HSE06, on an earlier build. HSE06 relaxed those starts. To find two states that a downhill path joins, one charge's structure is then given the other charge and relaxed. Each method relaxed both states at those spins, and followed each along the line through the minima, with closed shells kept unpolarised. Lower electronic states were searched for at both minima's structures, and not at the other points. The points take a looser SCF tolerance than the default, which moved a test's energy by under 0.2 meV. Where the carrier leaves its orbital on the defect, the difference of the two curves is extended as a straight line. Levels have Kumagai and Oba's correction (Phys. Rev. B 89, 195205), and count from that method's own band edges. The ions beyond the cell are added, as a second vibration that a point charge displaces, to the relaxation energies, Huang–Rhys factors, light, barriers and cross-sections. Cross-sections follow Alkauskas, Yan and Van de Walle (Phys. Rev. B 90, 075202), on each method's anharmonic curves. All take HSE06's electron–phonon coupling with the bands within 26 meV of the edge, uncorrected for the cell's charge, and a point charge's Sommerfeld factor at HSE06's harmonic mean mass. That analysis is by our own code. There is no spin–orbit coupling, dispersion term, vibrational entropy or narrowing of the gap by vibrations.", "lab_check": {"result": "This kind missed most of the marks that were set before it was compared with measurements. Only its levels passed. The figures are HSE06's, mostly for Si, Ge and GaN, and no gate oxide or silicon nitride was checked.", "levels": "Passed in HSE06 and DD-r²SCAN, and missed in the other two. 55 of 57 were found, and missed by 0.13 eV on average (10% of the gap), and by up to 0.67. DD-r²SCAN's missed by 0.13, HISS's by 0.18 and r²SCAN's by 0.28. Differences within a host missed by 0.14 eV, which is 90% of their mean size, though those over 0.2 eV had the right sign in 93% of pairs. The only three in oxides (Ga₂O₃ and ZnO) were all about 0.4 eV too shallow (34 to 71% of their depth). HSE06's gaps of GaN and AlN are 8% too narrow, and the other hybrids' 5 to 16% too wide. Oxides' gaps may be further off.", "relaxation_energies": "Missed. 20 were too large by 0.17 eV on average (53% of the measured mean), as an offset and not a factor, and the other hybrids' were larger still. In GaN about 0.07 eV of that comes from how the measured ones are defined. Changes within a host were good to 28%, and those over 0.1 eV had the right sign in 96% of pairs. Ten phonon energies were 37% too low, largely as they leave out the ions beyond the cell.", "light": "Missed. All 16 energies were too low, by 0.45 eV on average (17%; DD-r²SCAN's missed by 12% and HISS's by 11%) and by up to 1.3 in ZnO, though changes over 0.2 eV within a host all had the right sign. Ten widths in GaN were within 11% on average, but their order was unreliable.", "cross_sections": "Missed badly. 30 of 44 got a value. The 16 that release under three times their relaxation energy were off by a median factor of 10, and by up to 10⁵. The other 14 were off by a median factor of about 6,000, and by up to 10¹⁰ or more, nearly all too low, as were all 7 at attractive centres.", "barriers": "Missed. The cross-sections' own had a value for only 11, which missed by 0.02 eV on average, or as much as their size. Of the 16 classical barriers on the curves, 8 were under 0.1 eV, and the rest were 0.12 to 2.3 eV. So a high barrier or a small cross-section here doesn't show that the real capture is slow."}, "known_error": "A random sample, of 69 levels of 25 defects, was repeated in HSE06 in a cell about twice as large, at one k-point. In gaps over 2 eV the levels moved by 0.3% of the gap on average, the relaxation energies by 1.5% of their mean and the barriers by 5% of theirs. In narrower gaps those were 1.3%, 7% and 27%, the last mostly in a few cases. Cross-sections typically moved under twofold, but at worst by over 10⁵ (in Ge). By the later, fuller set of those repeats, about one in nine distances between the minima, and one in seven Huang–Rhys factors, moved by 10% or more. Searching 26 crossings in all coordinates changed their barriers by about 20% of their mean, and lowered 5 by over 0.1 eV. In a small cell, VASP's HSE06 repeated 172 sums of the two relaxation energies to 0.3% of their mean in the wider gaps, and to 0.5% in the narrower. In one more it ended in another electronic state, and was 55% higher. A barrier that rests on an extended curve is rough. Searching 61 defects again, with three times the random moves, found a lower state at 7 of their 183 stable charges (4%).", "definitions": "Q is the mass-weighted distance along the straight line from the higher charge's minimum (x = 0) to the lower's (x = 1). A charge's relaxation energy is its energy at the other's structure above its own minimum. Its phonon energy is from the cell's curvature along Q about that minimum, and its Huang–Rhys factor counts the phonons in its relaxation. A barrier on the curves is the least classical energy at which the two states meet, with the carrier at its band's edge. Tunnelling or a crossing off the line can make a real activation energy far lower, and a repulsive centre's field adds to it. Marcus's is (released − λ)²/4λ, for the mean relaxation energy λ, where the two are within twofold. A capture is inverted if it releases more than the final charge's relaxation energy. Light's energies are vertical ones, between the level and that band's edge. They're given where they lie in the gap and both charges keep the carrier on the defect, and don't show that it glows. A width is at half height, for a Gaussian. It takes one vibration along the line for all those in the cell, and so is narrower than they would give wherever soft and stiff ones both take part. A cross-section is for direct capture by many phonons alone, into one final structure, and is the coefficient over √(3kT/m), with the density-of-states mass. It leaves out capture through excited or hydrogen-like states, other vibrations, Auger capture and light, so a real one can be far larger. The carrier is taken to be in its band, though many oxides trap holes by themselves. A host's atom between the sites, with an empty site beside it, has sometimes just swung aside by about 1 Å, with its bonds whole. A small v is a vacancy.", "notes_with_values_in_HSE06_unless_they_name_another_method": ["Some of these results are doubtful; see the notes after them."], "band_gap_eV": {"HSE06": 1.35, "DD-r²SCAN": 1.35, "HISS": 1.72, "r²SCAN": 0.96}, "level_above_valence_band_eV": {"HSE06": 0.59, "DD-r²SCAN": 0.54, "HISS": 0.83, "r²SCAN": 0.32}, "distance_between_the_minima_u½Å": {"HSE06": 8.01, "DD-r²SCAN": 8.23, "HISS": 8.52, "r²SCAN": 8.0}, "longest_move_of_an_atom_Å": {"HSE06": 0.66, "DD-r²SCAN": 0.7, "HISS": 0.66, "r²SCAN": 0.67}, "part_of_each_relaxation_energy_from_ions_beyond_the_cell_eV": 0.01, "states": [{"charge": 2, "net_spin_μB": 0, "structure_in_HSE06": "One Se lies on a 4-fold site of As, with 4 Ga at 2.53 to 2.66 Å. A 4-fold site of As is empty, 3.97 Å from the Se.", "relaxation_energy_eV": {"HSE06": 0.57, "DD-r²SCAN": 0.56, "HISS": 0.55, "r²SCAN": 0.51}, "phonon_energy_meV": {"HSE06": 11, "DD-r²SCAN": 12, "HISS": 10, "r²SCAN": 11}, "Huang_Rhys_factor": {"HSE06": 49.0, "DD-r²SCAN": 47.0, "HISS": 55.0, "r²SCAN": 44.0}}, {"charge": 1, "net_spin_μB": 1, "structure_in_HSE06": "One Ga lies between the sites, with 2 As at 2.55 to 2.68 Å, 2 Ga at 2.76 to 3.05 Å and 1 Se at 3.27 Å. One Se lies on a 4-fold site of As, with 3 Ga at 2.48 to 2.52 Å. A 4-fold site of As is empty, 1.49 Å from the Ga and 3.93 Å from the Se. A 4-fold site of Ga is empty, 1.16 Å from the Ga and 2.38 Å from the Se. The two empty sites are 2.45 Å apart. Those two atoms are 3.27 Å apart.", "relaxation_energy_eV": {"HSE06": 0.53, "DD-r²SCAN": 0.52, "HISS": 0.6, "r²SCAN": 0.52}, "phonon_energy_meV": {"HSE06": 14, "DD-r²SCAN": 15, "HISS": 15, "r²SCAN": 14}, "Huang_Rhys_factor": {"HSE06": 37.0, "DD-r²SCAN": 35.0, "HISS": 39.0, "r²SCAN": 36.0}}], "electron_capture": {"reaction": "Se_As–v_As(+2) + e⁻ → Se_As–v_As(+1)", "centre": "attractive", "energy_released_eV": {"HSE06": 0.76, "DD-r²SCAN": 0.81, "HISS": 0.89, "r²SCAN": 0.64}, "barrier_rests_on_an_extended_curve_in": "HSE06, DD-r²SCAN, HISS and r²SCAN", "barrier_on_the_curves_eV": {"HSE06": 0.02, "DD-r²SCAN": 0.04, "HISS": "0.1 to 0.3, by where the extension begins", "r²SCAN": 0.0}, "Marcus's_barrier_eV": {"HSE06": 0.02, "DD-r²SCAN": 0.03, "HISS": 0.04, "r²SCAN": 0.01}, "emitted_light_eV": {"HSE06": 0.23, "DD-r²SCAN": 0.28, "HISS": 0.29, "r²SCAN": 0.12}, "its_width_at_0_K_eV": {"HISS": 0.09}, "absorbed_light_that_frees_the_carrier_eV": {"HSE06": 1.33, "HISS": 1.44}, "doubts_on_the_cross_section": "An attractive centre often captures much faster through its hydrogen-like states.", "direct_multiphonon_cross_section_at_300_K_cm²": {"HSE06": 4.3e-15, "DD-r²SCAN": 2.6e-15, "r²SCAN": 8.2e-15}, "its_range_among_the_hybrids_in_decades": 0.2, "in_HSE06": {"coupling_eV_per_u½Å": 0.0026, "coupling_taken_at": "Se_As–v_As(+1)", "Sommerfeld_factor_at_300_K": 5.9, "coefficient_at_300_K_cm³_per_s": 2e-07, "cross_section_cm²": {"150 K": 5.3e-15, "450 K": 3.2e-15}, "its_activation_energy_near_300_K_eV": -0.01}}, "hole_capture": {"reaction": "Se_As–v_As(+1) + h⁺ → Se_As–v_As(+2)", "centre": "repulsive", "energy_released_eV": {"HSE06": 0.59, "DD-r²SCAN": 0.54, "HISS": 0.83, "r²SCAN": 0.32}, "barrier_on_the_curves_eV": {"HSE06": 0.0, "DD-r²SCAN": 0.0, "HISS": 0.14, "r²SCAN": 0.04}, "Marcus's_barrier_eV": {"HSE06": 0.0, "DD-r²SCAN": 0.0, "HISS": 0.03, "r²SCAN": 0.02}, "emitted_light_eV": {"HISS": 0.28}, "its_width_at_0_K_eV": {"HISS": 0.14}, "absorbed_light_that_frees_the_carrier_eV": {"HSE06": 1.12, "DD-r²SCAN": 1.07, "HISS": 1.43, "r²SCAN": 0.84}, "no_cross_section": "No usable electron–phonon coupling was obtained."}, "agreement_between_methods": {"the_level_lies": {"in the gap's lower half": "HSE06, DD-r²SCAN, HISS and r²SCAN"}, "the_lower_barrier_on_the_curves_is": {"neither, within 0.05 eV or both too high": "HSE06, DD-r²SCAN and r²SCAN"}, "the_electron's_capture_is": {"inverted": "HSE06, DD-r²SCAN, HISS and r²SCAN"}, "the_hole's_capture_is": {"inverted": "HSE06 and HISS", "not inverted": "DD-r²SCAN and r²SCAN"}, "range_of_λ_among_the_hybrids_as_percent_of_its_mean": 7}, "atoms_in_HSE06": {"orbital_that_takes_the_carrier": "By Löwdin's projections at x = 0.5 and one k-point, which can make like atoms differ, it has 28% on Ga7 (mostly p), 14% on Ga1 (mostly p) and 12% on Ga2 (mostly p), and 13% on the half of the atoms that is furthest from the defect.", "bonds_and_near_distances_that_change_most_Å_from_+2_to_+1": ["Ga7–Ga1 3.965 → 2.758", "Ga1–Se1 2.662 → 3.269", "Ga7–Ga6 4.702 → 4.344", "Ga7–Ga2 4.233 → 3.903", "Ga7–As5 2.397 → 2.503", "Ga6–Ga1 3.975 → 3.887", "Ga7–As4 2.397 → 2.455", "Ga5–Se1 2.573 → 2.517", "Ga1–As1 2.624 → 2.675"], "shortest_distances_between_a_vacancy's_neighbours_Å": ["Ga–Ga 3.05 → 3.05 (4.01 in the perfect crystal)", "Ga–Ga 3.97 → 2.76 (4.01 in the perfect crystal)", "Ga–Ga 3.98 → 3.89 (4.01 in the perfect crystal)", "Ga–Ga 4.23 → 3.90 (4.01 in the perfect crystal)", "Ga–Ga 4.17 → 4.22 (4.01 in the perfect crystal)", "Ga–Ga 4.70 → 4.34 (4.01 in the perfect crystal)"], "columns": "atom | place at x = 0, in Å from the defect's middle | move to x = 1, in Å | moments at x = 0 and 1, in μB | Bader charges likewise", "nearest_atoms": ["Se1 | -0.01 1.41 -1.40 | 0.03 -0.03 0.02 | 0.00 0.02 | -0.84 -0.82", "Ga1 | 1.04 -0.19 0.46 | 0.15 -0.46 0.45 | 0.00 0.17 | 0.49 0.40", "Ga2 | -1.16 0.00 2.57 | -0.08 0.02 0.05 | 0.00 0.17 | 0.62 0.60", "Ga3 | -1.47 2.93 -0.01 | 0.04 -0.03 -0.04 | 0.00 0.00 | 0.86 0.88", "Ga4 | -1.44 -0.01 -2.92 | 0.03 0.04 0.02 | 0.00 0.00 | 0.87 0.88", "Ga5 | 1.46 2.90 -2.90 | -0.07 -0.03 0.02 | 0.00 0.01 | 0.86 0.87", "Ga6 | -1.63 -3.04 -0.25 | -0.01 0.00 0.00 | 0.00 0.01 | 0.74 0.74", "Ga7 | 1.69 -3.09 3.08 | -0.15 0.37 -0.39 | 0.00 0.17 | 0.75 0.60", "As1 | 2.65 -1.34 -1.26 | 0.00 -0.03 0.04 | 0.00 0.01 | -0.77 -0.77", "As2 | -2.68 -1.37 4.08 | -0.04 0.00 0.03 | 0.00 0.01 | -0.78 -0.79", "As3 | 2.87 -4.28 1.37 | 0.02 0.00 0.02 | 0.00 0.06 | -0.80 -0.80", "As4 | 2.88 -1.37 4.26 | 0.01 -0.03 0.00 | 0.00 0.05 | -0.80 -0.80", "As5 | -0.03 -4.28 4.26 | 0.08 0.14 -0.14 | 0.00 0.00 | -0.80 -0.79"]}, "curves_in_HSE06": {"columns": "x | Q in u½Å | the cell's energy in eV above its own minimum, of Se_As–v_As(+2) | of Se_As–v_As(+1). Brackets mark a point that the curve leaves out, as one charge's electrons are changing their state there or before it, and a dash one that wasn't obtained.", "points": ["-1.12 | -8.99 | 2.679 | –", "-0.90 | -7.24 | 1.465 | –", "-0.66 | -5.29 | 0.658 | (1.275)", "-0.40 | -3.24 | 0.208 | (0.798)", "0.00 | 0.00 | 0.000 | (0.520)", "0.17 | 1.33 | 0.025 | 0.433", "0.33 | 2.67 | 0.090 | 0.309", "0.50 | 4.00 | 0.183 | 0.198", "0.67 | 5.34 | 0.293 | 0.103", "0.83 | 6.67 | 0.416 | 0.031", "1.00 | 8.01 | 0.559 | 0.000", "1.37 | 10.98 | 1.210 | 0.386", "1.44 | 11.53 | 1.471 | 0.622", "1.59 | 12.70 | 2.356 | 1.476", "1.70 | 13.63 | 3.586 | 2.701"]}, "host_crystal": {"primitive_cell_Å": ["2.8340 -2.8341 0.0000", "-2.8340 0.0000 -2.8340", "2.8340 2.8341 0.0000"], "supercell_matrix": [[3, 6, 3], [3, 0, 3], [3, 0, -3]], "nearest_image_Å": 17, "means_over_directions_in_r²SCAN": {"optical_permittivity": 11.67, "static_permittivity": 13.6, "mean_longitudinal_optical_phonon_meV": 36}, "masses_of_one_band_and_valley_in_HSE06": {"electron": {"density_of_states": 0.061, "harmonic_mean": 0.061}, "hole": {"density_of_states": 0.58, "harmonic_mean": 0.13}}}, "notes_on_the_results": {"notes_with_values_in_HSE06_unless_they_name_another_method": ["Se_As–v_As(+1) is never the lowest charge (a negative U), by at least 0.11 eV: +2 and 0 are equal at 0.47 eV from the valence band's edge.", "In the search for starts this pair at +2 lay above its separated parts at every Fermi level, so there it isn't bound, and would last only while they can't move.", "In HSE06, DD-r²SCAN and r²SCAN the carrier changes its orbital on the defect between the minima. The curves keep to one orbital, so barriers beyond that change are less sure.", "In HSE06, DD-r²SCAN, HISS and r²SCAN an atom moves by over 0.6 Å, so one straight vibration describes the change only roughly.", "In HISS an atom ended over 0.25 Å from its start, so the values are for another structure than HSE06's.", "In this host bonds that should be equal can come out slightly unequal. "]}, "run_times": ["HSE06 relaxation and search for lower electronic states in our DFT code, 3 runs (215 atoms): 33 to 40 s each on one H100.", "HSE06 in our DFT code: both charges' relaxations, the points of both curves, and the searches for lower electronic states (215 atoms): 323 s on one H100.", "HSE06 relaxation of the perfect supercell, and band edges in the primitive cell, in our DFT code (216 atoms): 13 s on one H200.", "HSE06 electron–phonon couplings with the band edges in our DFT code (215 atoms): 193 s on one H100.", "DD-r²SCAN in our DFT code: both charges' relaxations, the points of both curves, and the searches for lower electronic states (215 atoms): 540 s on one H100.", "DD-r²SCAN relaxation of the perfect supercell, and band edges in the primitive cell, in our DFT code (216 atoms): 23 s on one H100.", "HISS in our DFT code: both charges' relaxations, the points of both curves, and the searches for lower electronic states (215 atoms): 398 s on one H100.", "HISS relaxation of the perfect supercell, and band edges in the primitive cell, in our DFT code (216 atoms): 24 s on one H100.", "r²SCAN in our DFT code: both charges' relaxations, the points of both curves, and the searches for lower electronic states (215 atoms): 3,654 s on 32 vCPUs (AMD EPYC 9755).", "r²SCAN relaxation of the perfect supercell, and band edges in the primitive cell, in our DFT code (216 atoms): 41 s on 32 vCPUs (AMD EPYC)."]}